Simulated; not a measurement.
{"formula": "Ba2SrSeO6", "space_group": "Fm-3m", "property": "band gap under pressure", "method": {"name": "r²SCAN, from cells of slightly less and more volume with the shape and atoms relaxed, at 0 K", "program": "dft", "known_error": "In our tests of r²SCAN on nine mostly stiff crystals without moments, the gap's dE/d ln V was on average 1.0 eV from the measured one and its dE/dP 7 meV per GPa, though a soft crystal's error per GPa can be many times that."}, "notes": ["The remaining notes are on the crystal's structure and ground state.", "The gap in r²SCAN is typically 20 to 30% too narrow, by our tests."], "values": {"gap_slope_with_pressure_meV_per_GPa": 73.9, "gap_slope_with_log_volume_eV": -8.62, "least_direct_gap_slope_with_log_volume_eV": -8.62, "hydrostatic_bulk_modulus_GPa": 117}, "structure": {"cell": {"a": 8.379}, "sites": [["Ba", "8c", 0.25, 0.25, 0.25], ["Sr", "4a", 0, 0, 0], ["Se", "4b", 0.5, 0.5, 0.5], ["O", "24e", 0.2838, 0, 0]], "relaxed_in": "r²SCAN", "starting_structure": "a calculated one from the Materials Project"}, "ground_state": {"method": "r²SCAN", "program": "dft", "energy_above_hull_meV_per_atom": 0, "band_gap_eV": 3.4, "magnetic_order": "none"}, "notes_on_the_results": {"notes": ["With 2% less and more volume (steps of 0.02 in ln V), and the shape and atoms relaxed, the pressure changes by +2.44 and −2.22 GPa, which is a bulk modulus of 117 GPa.", "The r²SCAN gap changes by +175 meV when squeezed and by −169 meV when stretched, so dE/d ln V is −8.62 eV and dE/dP is 73.9 meV per GPa.", "The gap stays direct, so the least direct gap has nearly the same slope."]}, "run_times": {"this_property": ["r²SCAN relaxation in a fixed cell, 3 runs (10 atoms, 7×7×7 k-mesh): from 13 s (2 steps) to 16 s (3 steps) on 4 vCPUs (AMD EPYC), summing to 44 s.", "r²SCAN single point with band energies, 3 runs (10 atoms, 4×4×4 k-mesh, bands at 22 k-points): 10 to 11 s each on 4 vCPUs (AMD EPYC), summing to 32 s.", "Together these used 5.1 vCPU-minutes."]}}